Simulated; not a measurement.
{"material": "amorphous Ge₅₅Si₄₅ oxide", "nominal_atomic_percent": {"Ge": 18.33, "O": 66.67, "Si": 15.0}, "how_its_cells_were_made": "The learned potential PET-MAD-S 1.6 cooled 6 melts of about 100 atoms (starting temperature 3900 to 4400 K) at 86 to 97 K/ps, with its pressure corrected to DFT's, to 45% of their starting temperature, and then to 300 K in a few ps. VASP, in r²SCAN+rVV10 without spin, then relaxed each glass's atoms and volume at 0 K. Springs kept the hot anions from pairing. So fast a quench leaves more disorder than a real glass has, and the composition may really crystallise or unmix.", "cell": "Number 4 of 6. One cell's values scatter about the glass's.", "atoms_in_the_cell": {"Ge": 18, "O": 66, "Si": 15}, "structure": {"method": "A learned potential's quench, last relaxed in r²SCAN+rVV10 by our DFT code.", "cubic_cell_side_angstrom": 11.464, "positions_angstrom": {"Ge": [[7.45, 10.31, 1.6], [0.98, 7.86, 2.67], [0.36, 10.33, 10.75], [7.14, 2.87, 10.01], [3.14, 4.87, 7.89], [4.3, 1.35, 2.08], [0.69, 3.62, 6.82], [2.37, 1.01, 7.39], [11.26, 5.3, 9.34], [9.84, 3.28, 11.46], [2.38, 3.69, 10.87], [5.36, 3.95, 0.85], [10.56, 10.7, 2.11], [10.83, 2.16, 2.76], [0.95, 9.82, 7.9], [6.07, 9.63, 4.39], [9.83, 7.94, 8.31], [5.93, 9.39, 8.82]], "O": [[3.11, 0.62, 8.96], [0.66, 3.26, 3.1], [9.6, 5.28, 4.57], [6.65, 8.11, 9.74], [8.12, 1.04, 6.93], [1.01, 2.08, 7.58], [8.67, 2.31, 10.63], [4.57, 4.01, 7.42], [11.26, 4.81, 7.7], [10.6, 2.15, 1.04], [4.46, 9.14, 4.71], [11.17, 8.67, 7.43], [11.29, 0.5, 3.08], [0.02, 6.58, 3.35], [6.62, 0.07, 0.68], [2.92, 2.44, 2.0], [4.13, 0.73, 0.03], [4.42, 0.07, 3.08], [6.07, 2.39, 6.18], [8.84, 10.08, 6.03], [6.38, 9.51, 2.68], [5.63, 2.38, 1.57], [3.5, 1.8, 6.3], [2.2, 4.1, 9.17], [6.5, 11.06, 5.32], [0.21, 10.88, 9.1], [1.97, 10.86, 11.18], [4.49, 3.82, 4.69], [0.32, 8.61, 10.6], [1.5, 4.3, 0.79], [6.08, 1.49, 9.94], [9.14, 8.86, 9.63], [9.17, 4.56, 0.96], [7.07, 8.35, 5.1], [8.85, 10.84, 2.5], [8.2, 6.77, 11.31], [7.0, 10.37, 7.89], [4.05, 4.06, 11.16], [11.09, 3.25, 5.52], [10.98, 3.86, 10.28], [11.35, 9.21, 2.47], [6.64, 4.14, 11.12], [4.76, 8.73, 7.75], [2.25, 8.82, 8.5], [8.0, 9.24, 0.39], [9.45, 2.75, 3.64], [5.27, 10.42, 10.06], [9.97, 6.45, 9.19], [2.7, 4.86, 3.07], [9.65, 7.94, 4.65], [2.15, 4.54, 6.46], [2.31, 8.21, 3.67], [2.9, 7.7, 6.17], [3.51, 6.48, 8.39], [8.64, 7.65, 7.08], [10.72, 6.64, 0.51], [7.39, 3.28, 8.35], [5.21, 4.98, 2.28], [8.97, 6.7, 2.43], [1.08, 6.19, 10.17], [1.71, 10.95, 6.77], [1.64, 7.43, 1.1], [1.91, 2.01, 10.85], [4.32, 6.48, 4.28], [10.63, 10.93, 0.37], [8.46, 3.48, 6.01]], "Si": [[8.56, 8.5, 5.7], [7.6, 11.03, 6.53], [3.35, 7.94, 7.7], [4.6, 3.01, 6.11], [9.64, 3.71, 4.95], [0.61, 7.22, 11.34], [4.22, 5.02, 3.6], [9.91, 6.62, 3.76], [1.94, 3.7, 2.25], [3.52, 7.85, 4.67], [7.51, 2.55, 6.9], [8.0, 8.23, 10.63], [9.23, 6.18, 0.93], [5.63, 0.28, 10.9], [2.74, 0.67, 10.55]]}}, "density": {"method": "The volume that VASP's r²SCAN+rVV10 gave after the learned potential's quench.", "known_error": "It was 4% from the measured density (root mean square) in 45 oxide glasses and dense films.", "g_per_cm3": 3.07}, "thermal_conductivity": {"method": "Calculated by the harmonic theory of Allen and Feldman, in r²SCAN+rVV10 without spin, by our plane-wave PAW DFT code. That relaxed the cell's atoms again at its volume, to 0.003 eV/Å, and found its force constants by perturbation theory, at 500 eV and Γ. They were interpolated to 4×4×4 wavevectors, with the long-ranged forces of the Born charges. A mode's diffusivity sums its couplings to the others by the heat flux, and we gave that sum's delta function a Gaussian's standard deviation of 1.3 meV, which is four spacings of the lower half of the modes. The modes have Bose–Einstein statistics, and the structure is frozen at every temperature. Anharmonicity, the long free paths of sound waves, any electrons' heat and a film's interfaces are left out.", "known_error": "It usually reads low, and it failed its check on films. For about 55 bulk oxide glasses at room temperature, it gave a median 0.8 of the measured value, and 0.65 to 1.1 for eight in ten. About a quarter of those were measured as diffusivities, which we multiplied by our own heat capacities. For 19 oxide and nitride films the median was 0.8 too, but that range was 0.5 to 1.6, and it predicted the changes between one laboratory's films no better than assuming none. In–Zn and In–Ga–Zn oxides read 0.45 to 0.75, and no oxide of Hf or Zr could be checked. Other temperatures are nearly unchecked, and the cold values can be much lower still, as Si₃N₄'s was at 100 K.", "at_300_k_w_per_m_k": 0.711, "along_x_y_and_z_at_300_k_w_per_m_k": [0.688, 0.688, 0.757], "by_temperature_w_per_m_k": {"100 K": 0.425, "150 K": 0.548, "200 K": 0.623, "250 K": 0.674, "300 K": 0.711, "400 K": 0.762, "500 K": 0.794, "600 K": 0.816}}, "dielectric_response": {"method": "Perturbation theory in r²SCAN+rVV10 by our DFT code, on a shifted 2×2×2 mesh, with the ions' part from the harmonic modes at Γ. One soft mode can dominate that part in a cell.", "known_error": "These weren't themselves checked against measurements. In 356 oxide cells both constants were a median 2% above those of a method in VASP, whose static constant erred by about 25% against measured oxides. That one was 1.6 to 1.8 times too high for five of nine films with much La or Zr, and only 0.4 to 0.6 of the four highest measured constants, those of Nb₂O₅, SrTa₂O₆, LaLuO₃ and a bismuth borate.", "electronic_dielectric_constant": 2.42, "static_dielectric_constant": 4.92, "mean_born_charges_e": {"Ge": 3.22, "O": -1.64, "Si": 3.33}}, "run_times": ["r²SCAN+rVV10 relaxation, perturbation theory with a field and Allen–Feldman sums in our DFT code (99 atoms): 570 s on 16 vCPUs (AMD EPYC)."]}